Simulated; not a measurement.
{"formula": "Sr5MgZn2", "space_group": "I4/mcm", "property": "magnetic ground state among collinear orders", "method": {"name": "r²SCAN", "program": "dft", "known_error": "On metals with no moment on V to Ni or in an f shell in our tests, it told rightly whether a magnet has a net moment or is an antiferromagnet in 4 of 7, gave moments to 7 of 18 that have no magnetic order, and made weak magnets' moments several times too large. Its competing phases and elements may have used any of our builds. Put on one zero, their energies agreed within 0.13 meV per atom in nine of ten, but about one magnetic run in fifty ended in another state."}, "notes": ["The moments are spins alone, and a site's is that within a sphere whose radius is about 0.4 of its atom's shortest bond.", "A label such as Sr1 counts that element's sites, in the structure's order."], "caution": "Some of these results are doubtful; see the notes after them.", "structure": {"cell": {"a": 8.703, "c": 16.317}, "sites": [["Sr", "4c", 0, 0, 0], ["Sr", "16l", 0.1687, 0.6687, 0.1395], ["Mg", "4a", 0, 0, 0.25], ["Zn", "8h", 0.3908, 0.8908, 0]], "relaxed_in": "r²SCAN", "starting_structure": "a calculated one from the Alexandria database"}, "values": {"magnetic_order": "antiferromagnetic", "kind_of_order_is_decided_in_this_method": false, "net_moment_μB_per_formula_unit": 0.0, "site_moments_μB": {"Sr1": [0.01, -0.01], "Sr2": [0.03, -0.03, 0.0], "Mg": [0.07, -0.07], "Zn": [0.07, -0.07, 0.0]}}, "ground_state": {"method": "r²SCAN", "program": "dft", "energy_above_hull_meV_per_atom": null}, "notes_on_the_results": {"notes": ["The magnetic order is undecided, since the lowest states are too close to rank with confidence. The values are for one of them. Spins are opposed in all of the Zn–Zn pairs at 2.69 Å. Each spin is spread over several atoms or lies between them. The spin density's absolute value adds up to 1.85 μB per formula unit, and the moments within atomic spheres, without their signs, to 0.21. The state that counts as parallel spins has a net moment of 0.12 μB per formula unit, though part of that state's own spin density is opposed, so that its absolute value adds up to 1.32. DFT often gives a metal weak moments that the real one lacks, so this one's may not be real.", "This is the lowest state found from 11 collinear starts. With the two compared states relaxed and with the full k-points, this state lies 17.2 meV per magnetic atom below parallel spins. Most of the moment lies outside the spheres of the atoms that count as magnetic, so these energies aren't couplings between those atoms' spins. The atoms that count as magnetic here are half of the Zn.", "In its magnetic order, a distortion strains the crystal by up to 0.3% and shifts atoms by up to 0.01 Å, which is averaged out in the structure that is given."]}}